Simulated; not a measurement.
{"formula": "RbBa2RuO5", "space_group": "Immm", "property": "effective masses", "method": {"name": "r²SCAN without spin–orbit coupling or phonons, as the bare bands' conductivity masses, averaged over each edge's carriers at 300 K", "program": "The DFT code and BoltzTraP2 26.3.1"}, "notes": ["A carrier's mass is the harmonic mean over directions.", "The distance to the next band is the least at one k-point, among the states within 0.1 eV of the edge.", "The masses are averaged over magnetic domains.", "The moments are held in their order, which a real crystal may have lost at 300 K. Another order, even of nearly the same energy, can halve or double a heavy mass.", "The remaining notes are on the crystal's structure and ground state.", "r²SCAN can choose the wrong magnetic order, or give one to a crystal that really has none."], "caution": "Some of these results are doubtful; see the notes after them.", "values": {"electron_mass_mₑ": 4.3, "electron_masses_by_direction_mₑ": {"along a": 1.6, "along c": 30, "along b": 44}, "electron_density_of_states_mass_mₑ": 9.6, "effective_density_of_conduction_states_at_300_K_per_cm3": 7.4e+20, "distance_to_the_next_conduction_band_of_its_spin_eV": 0.0, "hole_mass_mₑ": 9.6, "hole_masses_by_direction_mₑ": {"along c": 7.7, "along a": 8.2, "along b": 16}, "hole_density_of_states_mass_mₑ": 11, "effective_density_of_valence_states_at_300_K_per_cm3": 9.5e+20, "distance_to_the_next_valence_band_of_its_spin_eV": 0.0}, "structure": {"cell": {"a": 3.973, "b": 6.472, "c": 11.946}, "sites": [["Rb", "2a", 0, 0, 0], ["Ba", "4j", 0.5, 0, 0.2773], ["Ru", "2c", 0.5, 0.5, 0], ["O", "2d", 0.5, 0, 0.5], ["O", "8l", 0, 0.2091, 0.3794]], "relaxed_in": "r²SCAN", "starting_structure": "a calculated one from the Alexandria database"}, "ground_state": {"method": "r²SCAN", "program": "dft", "energy_above_hull_meV_per_atom": 14, "magnetic_order": "antiferromagnetic"}, "notes_on_the_results": {"notes": ["The gap of these bands, 1.40 eV, is well under HSE06's, 2.61, so their edges may be other states than the real ones, or have other shapes.", "The magnetic cell is twice as large as the crystal's primitive cell. That folds the bands, so the next band can be the same one, brought from another wavevector.", "The remaining notes are on the crystal's structure and ground state.", "Without a U, the gap in r²SCAN of a compound with moments on an open d shell can be several times too narrow.", "The ground state leaves out spin–orbit coupling, which is strong on Ru, and can change or remove the moments, and with them the order and any gap."], "on_the_method": {"known_error": "We have no test on magnets or on bands as narrow as its electrons' and holes', whose masses depend strongly on the functional, and whose real carriers often hop as small polarons."}}, "run_times": {"this_property": ["r²SCAN single point with band energies, 6 runs (18 atoms, 135 k-points, spin-polarised): from 18 s (bands at 2 k-points) to 2.4 min (bands at 320 k-points) on 16 vCPUs (Intel Xeon), summing to 8.3 min.", "BoltzTraP2, band interpolation and Boltzmann transport (18 atoms, 14 bands, 577 irreducible k-points): 7 s on 4 vCPUs (AMD EPYC).", "Together these used 2.2 vCPU-hours."]}}